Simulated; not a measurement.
{"film": "amorphous In–Ga–Zn oxide (In:Ga:Zn = 5:1:6)", "defect": "an oxygen vacancy", "series": "Oxygen vacancies in amorphous In–Ga–Zn oxide (In:Ga:Zn = 5:1:6), from site to site", "method": "Plane-wave PAW DFT in our DFT code, at the one k-point (¼, ¼, ¼) and at the film's own fixed lattice. r²SCAN found the structures, with the middle of a smooth cutoff at 330 eV in the searches and then at 540 eV. HSE06, DD-PBE0 and HISS are single points at those structures, at 510 eV. DD-PBE0 has 1/ε∞ = 0.256 of exact exchange, by the film's calculated ε∞, and HISS is a double range-separated hybrid. An even number of electrons was relaxed without spin, and then tested for a lower magnetic state in r²SCAN, but in the hybrids only at saddles with a narrow gap. \"HSE06, relaxed\" is no single point, but has each structure converged again in HSE06. At each charge DFT relaxed starting structures about the site, and for a full shell that stayed there a learned potential proposed more. The lowest form at the site was taken, which needn't be the lowest in the cell. Where hops were searched, it then settled, step by step, into any lower minimum that it reaches with its electrons kept, either over less than 0.2 eV or, if that minimum is no hop away, by a way no higher than its lowest hop. Values are for the settled form unless they say otherwise. A vacancy lies at that O site of the perfect film which is left over when all O are matched to those by the least movement, so it can move while trapped electrons stay on some of the same metals. An ionised one often settles at another site, and its main level then includes that move. Annealing, which wasn't done, would let an ionised one find lower sites and the glass close up further about it, and so raise its levels. A formation energy has the Fermi level at the conduction edge, counts O from ½O₂ and H from ½H₂ at rest, and has Kumagai and Oba's correction for a charge's images. A level (q/q′) is the Fermi level at which those charges tie. Levels are counted from the same method's conduction edge in the perfect cell, with its atoms at rest, so a negative one is in the gap and a positive one in the band. That edge is at Γ, from a 2×2×2 mesh. Electrons that spread over more than a quarter of the atoms are the band's, and give no value. Atoms' shares and charges, lengths and harmonic wavenumbers are r²SCAN's. A free energy adds the ideal gas and three modes for each atom that comes or goes, and no other change in the film's vibrations or edges. To see whether the glass itself had relaxed, each full shell's form was undone, with any missing O put back in the best of up to 25 holes. A form one hop away wasn't, and may include such a gain. It's the end of one of the lowest few hops, and others may end lower. In, Ga and Zn count as bonded to O within 2.65, 2.35 and 2.5 Å, and to H within 2.45, 2.2 and 2.25. A bond to O is broken or made if it passes that by 0.15 Å on both sides. Coordinates are in Å from the O, the vacant site, the H or the middle of two H.", "film's_making": "The film is modelled by 7 cubic, periodic and stoichiometric cells of 162 atoms, with no surface and no hydrogen of their own. A learned potential cooled each from a melt, at 10 K/ps from 1,900 to 700 K, at no pressure. 1 more of this film's cells was dropped for beginning to crystallise. r²SCAN relaxed the cells to zero pressure, though a cube keeps a shear stress of about 1 GPa, and aged them: it put a vacancy (neutral, and +2) or a proton at each O, or a hydride beside each metal atom, relaxed, undid that and relaxed again, and kept any form that was over 0.04 eV lower with no O–O or metal–metal bond. A wider search can still find lower ones. A sputtered or ALD film isn't made so, and its structure may differ.", "known_errors": "At 34 sites r²SCAN's search was repeated with twice the effort and another seed. Of their 60 forms, 49 kept their energy within 0.05 eV. Seven came out lower, by up to 0.4 eV (about 30% of r²SCAN's gap), and four higher, by up to 0.75. Forms in five compositions were relaxed again in cells eight times as large, in r²SCAN at the lower cutoff and with no new search. Some bare vacancies then gave their electrons to the band, and fell by 0.4 to 1.5 eV (30% of r²SCAN's gap or more), so the small cell can hold forms that a film wouldn't. They were all three neutral ones whose filled level lay within 0.3 eV of the conduction edge, three of 13 from there to 0.7, and seven of nine at +1 within 0.6, but none of 13 deeper forms. With electrons kept at the defect, 39 levels moved by 0.05 eV (root mean square; 4% of that gap), and 81 formation energies by 0.06, but 20 others, in which more than five atoms move over 0.5 Å, by 0.18 (15%). At the same structures, 16 r²SCAN levels differed in VASP by 0.04 eV, and 40 formation energies by 0.07 (root mean squares; 3 and 5% of the gap). From each method's conduction edge, 29 levels lay on average 0.57 eV higher in r²SCAN than in the RPA with G₀W₀'s edge, and 0.40 higher in HSE06 (19 and 14% of G₀W₀'s gap). DD-PBE0's and HISS's differed from the RPA's by 2 and 5% of it (root mean squares), though their gaps are 17% wider. Where the ionised vacancy barely stays at its site, how far it settles depends on the search. ", "lab_check": "We found no measured thermodynamic level or formation energy of this defect in an amorphous film, so those and their trends with composition are unchecked. In crystalline ZnO, each method makes the vacancy deep, with no stable +1 charge, as is observed. Its filled level's depth there was 32% (1.0 eV) less than its absorption peak's energy in HSE06, which misses our bar of 0.8 eV, and 9 to 11% less in DD-PBE0 and HISS. With no bar set, 53 neutral vacancies' filled levels in amorphous InGaZnO₄ were compared with the mean optical depths of states in two sorts of transistor, which were put down to vacancies only by comparison with DFT. On average HSE06's were 17 and 31% too shallow, DD-PBE0's 36 and 13% too deep, and HISS's within 15%. HSE06's gap of amorphous InGaZnO₄ is 21% under measured ones, and DD-PBE0's and HISS's are 8 to 9% over.", "cell": {"atoms": "In30 Ga6 Zn36 O90", "side_Å": 12.78, "film's_density_g/cm³": 6.14}, "site": "cell 5, site 148 (In2Zn2), an O that was chosen at random, apart from its cell's others", "that_O_in_the_perfect_film": {"its_metals_(and_how_many_O_each_has)": "Zn at 1.97 Å (4 O), In at 2.05 Å (4 O), In at 2.12 Å (5 O), Zn at 2.33 Å (5 O)", "Bader_charge_e": -1.26, "electron's_potential_energy_over_the_mean_at_O_eV": -0.22, "atoms_within_3.5_Å_xyz": "O 0.00 0.00 0.00; Zn 0.43 1.91 0.23; In -1.67 -0.53 -1.06; In 1.82 -1.00 -0.45; Zn 0.29 -0.55 2.24; O 2.11 -0.23 1.50; O 0.50 2.25 -1.87; O -1.59 -0.15 2.51; O 0.93 -2.86 -0.48; O 1.80 -0.47 -2.53; O -1.24 2.90 0.43; O -3.23 0.36 0.02; O 2.08 2.69 0.79"}, "cell's_gap_eV": {"r²SCAN": 1.11, "HSE06": 2.16, "DD-PBE0": 2.91, "HISS": 3.03, "HSE06, relaxed": 2.22}, "calculated_static_permittivity_in_the_correction": 13.6, "charges": [{"charge": "+2", "starting_structures": "28, of which 1 went to another place or bonding", "film's_change": {"furthest_move": "Zn by 1.29 Å", "move_over_0.5_Å": "2 Zn, 4 O and 1 In", "bonds_broken": "1 In–O and 3 Zn–O", "bonds_made": "2 In–O, 1 Ga–O and 4 Zn–O"}, "atoms_within_3.5_Å_xyz": "O 1.38 0.35 0.97; Zn 0.47 2.11 0.39; In 1.94 -1.01 -0.48; Zn 0.34 -0.49 2.48; In -2.12 -0.37 -1.41; O 0.49 2.30 -1.68; O -0.75 0.07 -2.80; O 0.90 -2.76 -0.49; O -1.57 -0.15 2.52; O 1.92 -0.45 -2.46; O -3.20 0.43 0.17; O -1.25 2.96 0.49; Ga 0.93 1.05 -3.00; O -2.03 -2.38 -1.14", "formation_energy_eV": {"r²SCAN": 2.49, "HSE06": 2.59, "DD-PBE0": 3.27, "HISS": 3.7, "HSE06, relaxed": 2.66}, "of_which_the_images'_correction_in_r²SCAN_eV": 0.39, "a_lower_form_one_hop_away": {"hop": "the vacancy moves", "barrier_in_r²SCAN_eV": 1.16, "formation_energy_eV": {"r²SCAN": 2.09, "HSE06": 2.24, "DD-PBE0": 2.91, "HISS": 3.18, "HSE06, relaxed": 2.31}}}, {"charge": "+1", "starting_structures": "3, of which 2 gave electrons to the conduction band", "trapped_electrons": {"of_the_highest_filled_level": "In with 3 O has 32% (and gains 0.50 e), In with 4 O has 5% (and gains 0.11 e)", "closest_of_those_metals": "In–In at 3.50 Å, against 3.57 in the perfect film"}, "film's_change": {"furthest_move": "O by 1.00 Å", "move_over_0.5_Å": "1 O", "bonds_broken": "1 Zn–O", "bonds_made": "1 Zn–O"}, "trapped_electrons'_Kohn–Sham_level_eV": {"r²SCAN": -0.65, "HSE06": -1.21, "DD-PBE0": -1.92, "HISS": -1.79, "HSE06, relaxed": -1.14}, "formation_energy_eV": {"r²SCAN": 3.14, "HSE06": 3.19, "DD-PBE0": 3.54, "HISS": 3.94, "HSE06, relaxed": 3.21}, "of_which_the_images'_correction_in_r²SCAN_eV": 0.11}, {"charge": "0", "starting_structures": "31, of which 3 gave electrons to the conduction band", "trapped_electrons": {"of_the_highest_filled_level": "In with 3 O has 26% (and gains 0.75 e), In with 4 O has 11% (and gains 0.28 e)", "closest_of_those_metals": "In–In at 3.02 Å, against 3.57 in the perfect film"}, "film's_change": {"furthest_move": "O by 0.92 Å", "move_over_0.5_Å": "1 O", "bonds_broken": "1 Zn–O", "bonds_made": "1 Zn–O"}, "atoms_within_3.5_Å_xyz": "In -1.42 -0.55 -0.98; O 1.50 0.32 1.11; In 1.54 -0.97 -0.58; Zn 0.52 1.94 0.30; Zn 0.35 -0.52 2.49; O 0.56 2.22 -1.81; O -1.56 -0.17 2.50; O 0.84 -2.91 -0.48; O -1.19 2.84 0.45; O -3.17 0.35 -0.02; O 1.77 -0.49 -2.65", "trapped_electrons'_Kohn–Sham_level_eV": {"r²SCAN": -0.43, "HSE06": -0.96, "DD-PBE0": -1.65, "HISS": -1.42, "HSE06, relaxed": -1.01}, "formation_energy_eV": {"r²SCAN": 3.0, "HSE06": 2.83, "DD-PBE0": 2.86, "HISS": 3.3, "HSE06, relaxed": 2.83}}], "level_(+2/0)_from_the_conduction_edge_eV": {"r²SCAN": 0.26, "HSE06": 0.12, "DD-PBE0": -0.21, "HISS": -0.2, "HSE06, relaxed": 0.08}, "that_level_with_the_lower_forms_one_hop_away_eV": {"r²SCAN": 0.46, "HSE06": 0.3, "DD-PBE0": -0.03, "HISS": 0.06, "HSE06, relaxed": 0.26}, "stable_charge_at_the_conduction_edge,_before_any_hop": {"r²SCAN": "+2", "HSE06": "+2", "DD-PBE0": "0", "HISS": "0", "HSE06, relaxed": "+2"}, "those_methods_agree_on_it": false, "levels_with_every_charge_at_the_chosen_site_eV": {"(+2/+1)": {"r²SCAN": 0.65, "HSE06": 0.6, "DD-PBE0": 0.27, "HISS": 0.24, "HSE06, relaxed": 0.55}, "(+1/0)": {"r²SCAN": -0.13, "HSE06": -0.35, "DD-PBE0": -0.68, "HISS": -0.64, "HSE06, relaxed": -0.38}}, "correlation_energy_U_there,_the_second_electron's_level_less_the_first's_eV": {"r²SCAN": -0.78, "HSE06": -0.95, "DD-PBE0": -0.95, "HISS": -0.87, "HSE06, relaxed": -0.93}, "notes": ["In HISS, the other charge is the stable one after that hop."], "note_on_the_runs": "A run of rough relaxations has up to four, with the time of all and the steps of the longest.", "run_times": ["rough r²SCAN relaxations of a search, in our DFT code, 34 runs (161 to 162 atoms): 46 to 871 s each on 8 vCPUs (AMD EPYC, Intel Xeon).", "relaxations with a learned potential, and not DFT, 2 runs (161 atoms): 6 to 7 s each on one shared H100.", "r²SCAN relaxation and single point, in our DFT code, 4 runs (161 to 162 atoms): 145 to 345 s each on 8 vCPUs (AMD EPYC, Intel Xeon).", "single points in HSE06, DD-PBE0, HISS, with the search for lower states, in our DFT code, 4 runs (161 to 162 atoms): 36 to 111 s each on one H200.", "HSE06 relaxation and single point, in our DFT code, 4 runs (161 to 162 atoms): 20 to 54 s each on one H200.", "the molecule O₂ in each method, in our DFT code (2 atoms): 66 s on one H200.", "r²SCAN force constants by finite differences, in our DFT code (162 atoms): 160 s on 8 vCPUs (AMD EPYC).", "r²SCAN relaxation and single point, in our DFT code (162 atoms): 17 s on one H200.", "single points in r²SCAN, HSE06, DD-PBE0, HISS, with the search for lower states, in our DFT code (162 atoms): 128 s on one H200.", "single points in HSE06, with the search for lower states, in our DFT code (162 atoms): 34 s on one H200."]}